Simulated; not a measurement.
{"formula": "AgPt4Te8", "space_group": "F-43m", "property": "relaxed structure and formation energy", "method": {"name": "r²SCAN+rVV10", "program": "our DFT code"}, "notes": ["A learned potential took the relaxation's first steps, and DFT finished it. No distortion of lower symmetry was looked for, except any that an order of spins or orbitals brings, so the crystal may be unstable against one.", "The values with spin–orbit coupling rest on a further run, with no atom moved. All the others leave it out. In our tests on six compounds, our DFT code and VASP differed by 0.01 eV per atom on average in the coupling's effect on the formation energy.", "The hull is built from a list of measured and predicted phases of these elements, in the same method. Most of those were relaxed by a learned potential and then loosely by DFT, which in a few left the potential's cell as it was.", "In our tests the cohesive energies of 22 transition metals missed by 0.4 eV per atom on average, and a compound carries its elements' errors in proportion.", "The states at the Fermi level are averaged over about 0.1 eV.", "A label such as Te1 counts that element's sites, in the structure's order.", "The formation energy is relative to fcc Ag, fcc Pt and trigonal Te.", "Our list of phases has no other structure of this formula, so none was compared."], "values": {"formation_energy_eV_per_atom": -0.335, "energy_above_hull_meV_per_atom": 59, "cohesive_energy_eV_per_atom": 4.0, "band_gap_eV": 0.0, "states_at_fermi_level_per_eV_per_atom": 0.33, "unenhanced_sommerfeld_coefficient_mJ_per_K2_per_mol_of_atoms": 0.78, "density_g_per_cm3": 8.84, "volume_Å3_per_atom": 27.59, "magnetic_order": "none", "formation_energy_with_spin_orbit_eV_per_atom": -0.309, "band_gap_with_spin_orbit_eV": 0.0, "states_at_fermi_level_with_spin_orbit_per_eV_per_atom": 0.35, "dimensions_of_bonding": 3, "is_polar": false, "nearest_neighbours_Å": {"Pt–Te": 2.68, "Ag–Te": 2.71}, "neighbours": {"Ag": "4 Te at 2.71 Å [AgTe₄ tetrahedron]", "Pt": "6 Te (3 at 2.68 and 3 at 2.70 Å) [PtTe₆ octahedron, angles 82 to 96°]", "Te1": "3 Pt at 2.70 Å and 1 Ag at 2.71 Å", "Te2": "3 Pt at 2.68 Å"}, "shortest_distances_of_other_pairs_Å": {"Pt–Pt": 3.92}, "lowest_mixture_of_other_formulas": [{"formula": "PtTe2", "space_group": "P-3m1", "share_of_atoms": 0.923, "formation_energy_eV_per_atom": -0.427, "structure_is_from": "the Materials Project"}, {"formula": "Ag", "share_of_atoms": 0.077}], "energy_above_that_mixture_meV_per_atom": 59}, "structure": {"cell": {"a": 11.279}, "sites": [["Ag", "4a", 0, 0, 0], ["Pt", "16e", 0.3771, 0.3771, 0.3771], ["Te", "16e", 0.1385, 0.1385, 0.1385], ["Te", "16e", 0.6148, 0.6148, 0.6148]], "relaxed_in": "r²SCAN+rVV10", "before_relaxation": {"source": "a calculated one from the Alexandria database", "space_group": "F-43m", "cell": {"a": 11.463}, "sites": [["Ag", "4a", 0, 0, 0], ["Pt", "16e", 0.3771, 0.3771, 0.3771], ["Te", "16e", 0.1397, 0.1397, 0.1397], ["Te", "16e", 0.6123, 0.6123, 0.6123]]}}, "notes_on_the_results": {"notes": ["Through its 4 Te, Ag shares corners with 12 Pt. Through its 6 Te, Pt shares edges with 6 Pt, and corners with 3 Ag.", "No lower state came from starting with parallel spins."], "on_the_method": {"known_error": "On compounds with a large volume per atom in our tests, it missed measured formation enthalpies by 0.06 eV per atom and volumes by 1.7% on average. Its competing phases and elements may have used any of our builds. Put on one zero, their energies agreed within 0.13 meV per atom in nine of ten, but about one magnetic run in fifty ended in another state."}}, "run_times": {"relaxation_and_ground_state": ["The learned potential PET-MAD, first guess at the structure, which DFT may not use (13 atoms): 13 s on 4 vCPUs (AMD EPYC).", "Our DFT code, r²SCAN+rVV10 single point, 5 runs (13 atoms): from 9 s (5×5×5 k-mesh, light settings) to 21 s (7×7×7 k-mesh) on 4 vCPUs (AMD EPYC), summing to 74 s.", "Our DFT code, r²SCAN+rVV10 relaxation (13 atoms, 5×5×5 k-mesh, 6 steps): 14 s on 16 vCPUs (Intel Xeon).", "Our DFT code, r²SCAN+rVV10 single point with band energies (13 atoms, 5×5×5 k-mesh, bands at 47 k-points): 9 s on 16 vCPUs (AMD EPYC).", "Our DFT code, r²SCAN+rVV10 single point with density of states (13 atoms, 4×4×4 k-mesh, 8×8×8 k-mesh for the density of states): 6 s on 16 vCPUs (AMD EPYC).", "Our DFT code, r²SCAN+rVV10+SOC single point with density of states (13 atoms, 4×4×4 k-mesh, 8×8×8 k-mesh for the density of states): 17 s on 16 vCPUs (AMD EPYC).", "Together these used 18 vCPU-minutes."]}}